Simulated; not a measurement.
{"formula": "PdAuSb", "space_group": "I4mm", "property": "electric field gradients and quadrupole couplings", "method": {"name": "r²SCAN", "program": "our DFT code", "known_error": "These runs use's own PAW data, which differ from the ground state's."}, "notes": ["The gradients are for atoms at rest. Vzz is the tensor's principal value of largest size. A coupling is the size of eQVzz/h, for the isotope's tabulated quadrupole moment Q (Stone, IAEA, INDC(NDS)-0833, 2021).", "Spin–orbit coupling is left out, which can move the gradients at and beside Au and Sb. In our tests it moved some heavy elements' by next to nothing, and Bi's in Bi₂Se₃ by over half."], "caution": "Some of these results are doubtful; see the notes after them.", "structure": {"cell": {"a": 3.633, "c": 8.533}, "sites": [["Pd", "2a", 0, 0, 0], ["Au", "2a", 0, 0, 0.3324], ["Sb", "2a", 0, 0, 0.6532]], "relaxed_in": "r²SCAN", "starting_structure": "a calculated one from the Alexandria database"}, "values": {"sites": {"Pd": {"Vzz_1e21_V_per_m2": -3.03, "asymmetry": 0.0, "isotope": "105Pd", "quadrupole_coupling_size_MHz": 48.3, "highest_NQR_line_MHz": 14.5}, "Au": {"Vzz_1e21_V_per_m2": -13.1, "asymmetry": 0.0, "Vzz_axis": "along c (along its bonds to Pd and Sb)", "isotope": "197Au", "quadrupole_coupling_size_MHz": 173, "highest_NQR_line_MHz": 86.4}, "Sb": {"Vzz_1e21_V_per_m2": -10.7, "asymmetry": 0.0, "isotope": "121Sb", "quadrupole_coupling_size_MHz": 140, "highest_NQR_line_MHz": 42.0}}}, "ground_state": {"method": "r²SCAN", "program": "our DFT code", "energy_above_hull_meV_per_atom": 133, "magnetic_order": "none"}, "notes_on_the_results": {"notes": ["By Löwdin's projections in our DFT code, Au's d orbitals hold 9.70 electrons, and dxy + dx²−y² − (dxz + dyz)/2 − dz² is +0.05, with z along the axis of Vzz. These counts move charge from anions to cations, so they compare only between sites with like neighbours, and to about 0.03 electron. A positive imbalance makes Vzz more positive, but uneven p orbitals, which aren't counted, often outweigh it.", "The gradient at Pd is what is left of large parts that cancel. In our repeats of gradients over 0.3 × 10²¹ V/m² that passed our other checks, our DFT code's and VASP's sizes differed by over a quarter at 3 of 36 sites of Pd.", "The gradient at Au is less sure than the known error says. Those of linear gold(I) were 11 to 38% too small, and those of square-planar gold(III) up to 1.9 mm/s off, most of all where the measured one is near zero.", "At Pd and Sb, a coarser mesh of k-points may change the gradient by up to a quarter, or by 0.04 × 10²¹ V/m² where it is small."]}, "run_times": {"this_property": ["Our DFT code, r²SCAN single point with electric field gradients (3 atoms, 18,432 k-points): 3.1 min on 4 vCPUs (Intel Xeon).", "Our DFT code, r²SCAN single point with electric field gradients on a coarser k-mesh as a check (3 atoms, 6,912 k-points): 58 s on 4 vCPUs (Intel Xeon).", "Our DFT code, r²SCAN single point (3 atoms, 3,888 k-points): 43 s on 4 vCPUs (Intel Xeon).", "Together these used 19 vCPU-minutes."]}}